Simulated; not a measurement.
{"formula": "Tl3Sr2UTe6", "space_group": "C2/m", "property": "Bader charges", "method": {"name": "r²SCAN+rVV10, with Bader's analysis of the density", "program": "our DFT code", "known_error": "In our tests on over 100 crystals, our DFT code's and VASP's mean charges of an element differed by 0.01 e in the median, and by about 0.3 e at most, in perchlorates, where our DFT code's match a calculation with all the electrons."}, "notes": ["A Bader charge is not an oxidation state: in a salt it's usually smaller, and in an alloy it also counts how the atoms share the space.", "Our own script averages the atoms' charges, and gives any maximum of the density on a bond between two like atoms of a non-metal or metalloid to those atoms.", "The values leave out spin–orbit coupling.", "The remaining notes are on the crystal's structure and ground state.", "A partly filled 5f shell has several states in r²SCAN, and a calculation can end in one that is up to 0.1 eV per atom above the lowest, with another gap and another ranking of the magnetic orders.", "The ground state's moments on uranium are the spins alone, without the orbital moments that spin–orbit coupling brings. The real moments on uranium, and their order, may be quite different, or they may vanish.", "With moments on an open 5f shell, the gap in r²SCAN+rVV10 was typically one to two thirds of HSE06's in our tests, both without spin–orbit coupling, which may narrow them.", "r²SCAN+rVV10 can choose the wrong magnetic order, or give one to a crystal that really has none."], "caution": "The crystal's structure or ground state is in some doubt; see the notes after the results.", "values": {"mean_charges_e": {"Tl": 0.48, "Sr": 1.46, "U": 1.75, "Te": -1.02}, "mean_basin_volumes_Å3": {"Tl": 32.8, "Sr": 20.6, "U": 22.3, "Te": 46.1}}, "structure": {"cell": {"a": 8.012, "b": 13.77, "c": 8.375, "beta": 108.32}, "sites": [["Tl", "2a", 0, 0, 0], ["Tl", "4g", 0, 0.3282, 0], ["Sr", "4h", 0, 0.165, 0.5], ["U", "2d", 0, 0.5, 0.5], ["Te", "4i", 0.2736, 0, 0.7314], ["Te", "8j", 0.2263, 0.3474, 0.7216]], "relaxed_in": "r²SCAN+rVV10", "starting_structure": "a calculated one from the Alexandria database"}, "ground_state": {"method": "r²SCAN+rVV10", "program": "our DFT code", "energy_above_hull_meV_per_atom": 18, "magnetic_order": "antiferromagnetic"}, "notes_on_the_results": {"notes": ["The remaining notes are on the crystal's structure and ground state.", "The ground state's band edges weren't searched for again with spin–orbit coupling, so its gap with that may be too wide."]}, "run_times": {"this_property": ["Our DFT code, r²SCAN+rVV10 single point with Bader charges (24 atoms, 50 k-points, spin-polarised): 2.7 min on 16 vCPUs (Intel Xeon)."]}}